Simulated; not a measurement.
{"formula": "Ba2Au", "space_group": "C2/m", "property": "plasma frequency and Fermi velocity", "method": {"name": "r²SCAN+rVV10", "program": "The DFT code and BoltzTraP2 26.3.1", "known_error": "In our tests on 28 metals, its plasma frequencies missed the measured ones by 13% in the median and were mostly too high, most of all in the magnets Fe and FeSn, at 1.7 and 2.6 times the measured."}, "notes": ["BoltzTraP2 interpolated the bands from 2208 irreducible k-points. The sums over the Fermi surface are at 300 K, without spin–orbit coupling. The plasma frequency is Drude's, unscreened. All electrons are taken to have one mean free path λ, which isn't calculated. Correlations that make electrons heavier are left out.", "These are the figures of the magnetic order that is given, and can change much with that order."], "caution": "The crystal's structure or ground state is in some doubt; see the notes after the results.", "values": {"plasma_frequency_eV": 1.69, "rms_fermi_velocity_1e5_m_per_s": 2.58, "resistivity_times_mean_free_path_1e-16_ohm_m2": 48.9, "lowest_plasma_frequency_eV": 1.38, "highest_plasma_frequency_eV": 1.85, "resistivity_times_mean_free_path_along_best_axis_1e-16_ohm_m2": 42.4, "resistivity_times_mean_free_path_along_worst_axis_1e-16_ohm_m2": 69.5}, "structure": {"cell": {"a": 15.868, "b": 4.303, "c": 8.073, "beta": 110.25}, "sites": [["Ba", "4i", 0.0241, 0, 0.25], ["Ba", "4i", 0.2794, 0, 0.2464], ["Au", "4i", 0.386, 0, 0.9569]], "relaxed_in": "r²SCAN+rVV10", "starting_structure": "a calculated one from the Alexandria database"}, "ground_state": {"method": "r²SCAN+rVV10", "program": "dft", "energy_above_hull_meV_per_atom": null, "magnetic_order": "antiferromagnetic"}, "notes_on_the_results": {"notes": ["The plasma frequency is 1.85 eV at 9° from c, 1.80 along b and 1.38 at 9° from the normal to the bc plane, with a root mean square of 1.69. On their own k-mesh, these sums have 0.71 states per eV and atom at the Fermi level.", "The resistivity times λ is 42.4 × 10⁻¹⁶ Ω m² at 10° from the normal to the ab plane, 42.9 along b and 69.5 at 10° from a, with a harmonic mean of 48.9.", "The remaining notes are on the crystal's structure and ground state.", "The spin density's absolute value adds up to 0.71 μB per formula unit, and the moments within atomic spheres, without their signs, to 0.06. Before it's relaxed, this state lies 4.3 meV per atom below the one without spin, and 4.1 on a finer k-mesh. DFT often gives a metal weak moments that the real one lacks, so this one's may not be real.", "A further run with spin–orbit coupling ended with markedly other moments than the ground state's, which may or may not be the coupling's doing.", "The energy above the hull has no value, since the competing phases weren't searched for spins that no one atom holds, which could lower them too."]}, "run_times": {"this_property": ["r²SCAN+rVV10 single point with band energies (12 atoms, 192 k-points, bands at 48 k-points, spin-polarised): 7.0 min on 4 vCPUs (Intel Xeon).", "r²SCAN+rVV10 single point with band energies, 12 runs (12 atoms, 192 k-points, spin-polarised): from 1.8 min (bands at 117 k-points) to 9.4 min (bands at 552 k-points) on 16 vCPUs (Intel Xeon), summing to 54 min.", "BoltzTraP2, band interpolation and Boltzmann transport, 5 runs (12 atoms): from 3 s (18 bands, 48 irreducible k-points) to 27 s (20 bands, 2,208 irreducible k-points) on 4 vCPUs, summing to 49 s.", "Together these used 15 vCPU-hours."]}}